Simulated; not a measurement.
{"material": "amorphous SiO₂/largely crystalline HfO₂ with an oxide layer of 75% Sm and 25% Ti", "family": "dipole layers between amorphous silica and largely crystalline hafnia", "design": {"dopant": "Ti", "codopant": "Sm", "share": 75}, "added_cations_1e14_per_cm2": {"Sm": 5.44, "Ti": 1.81}, "method": "Learned potentials made this structure. NEP89 quenched the two films, and PET-MAD relaxed them, and then, with every mass set to 25 u, melted the middle of the stack at 5000 K, held it at 3200 K for 4.5 ps, cooled it to 1400 K in 9 ps and then to 100 K, and relaxed it. r²SCAN in our DFT code at 500 eV (PAW, Γ point, dipole correction) then relaxed it for up to 12 steps, towards 0.12 eV/Å. Atoms tagged 0 stayed where the potentials put them, and those tagged 2 moved as one body. The undoped stacks' and crystalline oxides' values were calculated beforehand in our DFT code, with the same PAW files. A threshold shift is the vacuum step of a blank, which is the same stack with a layer of HfO₂, less this stack's. The learned potential is poor for open 4f shells, so it melted Y in place of Sm, and only the DFT relaxation tells the two apart. There Sm is trivalent, with its 4f electrons held in the core, so their levels are left out of the gap.", "check_against_measurements": "This method missed its check: for six elements, differences between mean shifts were 0.32 V off, where 0.25 was allowed and predicting no change gives 0.44. That supports a large change's direction, and not its size. The other quantities are unchecked. No measured shift was compared for Sm. Measured with Ti alone, in other stacks: about +0.25 V for 1 nm of its oxide (Maeng et al., Applied Physics Letters 96, 082905, 2010).", "limits": "There is no silicon channel, gate metal or fixed charge, and the layer was put at the interface by hand. The potentials have no explicit long-range electrostatics. PET-MAD's energies favour large dipoles more than r²SCAN's do, so it probably exaggerates differences between layers. The slab's free faces can set its gap. The melt's height is fixed by an assumed volume for each oxide, which the added thickness mostly repeats.", "note": "This is one small glass. Its step scatters from glass to glass by 0.6 to 1.2 V, depending on the layer, so only the mean of many is a prediction. A state's shares are as our DFT code divides it among the atoms, and another division would give other shares.", "caution": "Some of these results are doubtful; see the notes after them.", "zero_of_the_shifts": "The blank only adds HfO₂ to HfO₂, which should shift nothing, yet its vacuum step lies 0.26 ± 0.05 V from that of the stack with no layer, for an unknown cause. So the zero of these shifts is unsure by about that much, and those from the blank were mostly more negative than the measured ones.", "threshold_shift_of_all_cells_V": {"mean": -0.375, "standard_error": 0.073, "cells": 128, "mean_from_the_stack_with_no_layer": -0.11}, "r2SCAN": {"vacuum_step_hafnia_less_silica_eV": 0.836, "slab_gap_eV": 3.131, "highest_filled_state_shares": {"O": 0.95, "Si": 0.0, "Hf": 0.04, "Sm": 0.0, "Ti": 0.0}, "lowest_empty_state_shares": {"O": 0.62, "Si": 0.35, "Hf": 0.0, "Sm": 0.03, "Ti": 0.0}, "threshold_shift_V": -1.804, "largest_force_left_eV_per_angstrom": 0.083, "dopants": {"Sm": {"effective_coordination_number": 5.61, "oxygen_bond_angstrom": 2.334, "share_of_its_oxygens_on_Si": 0.46, "share_of_its_oxygens_on_Hf": 0.54}, "Ti": {"effective_coordination_number": 4.04, "oxygen_bond_angstrom": 1.849, "share_of_its_oxygens_on_Si": 0.12, "share_of_its_oxygens_on_Hf": 0.75}}, "Si_O_Si_bridges": 42, "oxygens_on_one_Si": 12, "O_O_bonds": 0}, "structure_from_the_learned_potentials": {"cell_angstrom": [10.5, 10.5, 29.0], "elements": "O O O Si O O Si O O Si Si Si O O Si Si O Si O Si O Si Si Si O O Si O Si O O O Si Si O O Si O O Si O O Si O O O O O O O O O O Si O Si Si O O Si O O O O O O O O Si O O O O Hf Hf O O O O O O O O Hf Hf O O Hf O O O Hf O O O O Hf Hf O O O O Hf O Hf O O O Hf O Hf Hf O O O O O Hf Hf Hf O O O Hf Hf O O Hf O Hf O O O Hf O Hf O O O O Hf O Hf O O O O O Sm O Sm Sm Sm O O O O Ti Sm Sm Ti O O O O", "tags": "011011110011110001000010000011011101011110111101000011001110011110001010212112212221211212111111112222111222212212111221122122111222221121122211111111111111111111111", "positions_angstrom": [[9.99, 1.163, 5.305], [4.968, 10.187, 10.074], [6.259, 1.899, 16.168], [6.334, 0.602, 7.095], [10.47, 8.538, 9.238], [10.494, 7.279, 13.604], [8.961, 6.898, 13.768], [1.081, 9.471, 11.514], [8.33, 4.993, 7.798], [7.31, 4.896, 9.062], [10.251, 1.252, 8.902], [4.25, 8.752, 9.728], [7.308, 9.444, 11.006], [9.35, 2.842, 11.992], [10.016, 8.405, 7.686], [2.273, 7.023, 6.915], [2.165, 5.665, 6.017], [6.991, 5.361, 11.861], [5.89, 4.426, 8.381], [10.462, 2.546, 6.094], [2.137, 4.033, 8.087], [7.879, 7.685, 5.872], [2.224, 4.796, 11.527], [8.198, 4.75, 6.181], [9.816, 9.944, 7.185], [5.176, 10.099, 6.543], [4.969, 8.501, 6.765], [7.59, 0.715, 6.077], [8.06, 2.61, 10.961], [7.061, 5.903, 10.294], [8.616, 7.689, 7.31], [6.83, 1.47, 10.888], [0.189, 2.756, 12.889], [1.187, 9.398, 9.953], [2.608, 6.528, 8.44], [6.988, 3.721, 11.986], [9.007, 10.452, 5.86], [9.131, 1.412, 9.95], [3.378, 4.511, 10.351], [6.601, 0.026, 10.077], [4.453, 9.816, 15.532], [3.49, 7.952, 6.321], [4.249, 6.832, 12.369], [7.839, 3.88, 14.915], [8.054, 3.617, 9.714], [2.915, 5.883, 12.497], [8.546, 9.016, 5.108], [8.669, 6.423, 15.358], [6.987, 0.029, 8.46], [0.841, 7.789, 6.964], [8.214, 6.169, 5.338], [1.482, 3.083, 5.734], [4.238, 7.8, 13.672], [3.883, 9.339, 14.136], [6.249, 7.796, 6.027], [5.566, 3.624, 6.982], [2.339, 5.146, 9.226], [6.114, 5.393, 16.238], [1.04, 0.429, 9.277], [2.477, 4.132, 6.502], [10.492, 2.224, 7.677], [1.58, 2.427, 16.388], [4.334, 7.694, 10.978], [2.678, 9.02, 9.424], [8.257, 5.941, 12.674], [5.664, 2.043, 7.295], [4.088, 3.887, 6.354], [4.992, 8.235, 8.354], [0.234, 3.241, 15.881], [6.736, 4.058, 5.934], [1.175, 5.376, 10.38], [9.41, 3.754, 5.751], [3.529, 0.473, 21.878], [8.991, 0.523, 19.732], [2.116, 5.73, 22.363], [0.054, 4.685, 16.646], [2.352, 9.313, 20.254], [8.737, 2.231, 23.842], [8.739, 9.227, 23.844], [2.291, 7.576, 18.382], [1.001, 0.48, 22.078], [6.252, 3.981, 22.078], [0.68, 9.231, 23.89], [3.524, 3.901, 19.738], [10.033, 0.479, 23.47], [7.862, 4.038, 18.01], [10.121, 9.065, 19.975], [2.118, 9.229, 22.363], [0.159, 3.558, 14.275], [8.738, 5.731, 23.845], [2.285, 2.034, 20.177], [8.866, 4.104, 19.768], [7.668, 2.278, 20.258], [4.496, 3.599, 17.817], [10.115, 5.733, 19.332], [5.142, 0.405, 18.146], [3.773, 7.402, 19.734], [8.116, 0.828, 16.035], [8.781, 7.474, 21.885], [3.487, 9.227, 23.836], [8.781, 0.475, 21.887], [0.679, 2.23, 23.891], [8.819, 8.262, 16.311], [4.891, 9.151, 19.966], [1.107, 9.215, 18.63], [6.253, 0.482, 22.077], [3.528, 3.977, 21.88], [1.0, 3.98, 22.075], [4.781, 7.48, 23.464], [2.388, 5.773, 20.258], [7.369, 9.231, 22.37], [2.116, 2.231, 22.362], [4.598, 10.218, 12.918], [5.927, 2.23, 23.891], [7.72, 5.769, 20.306], [7.524, 0.948, 14.009], [10.073, 2.44, 19.6], [4.78, 0.479, 23.463], [10.033, 3.979, 23.469], [1.175, 2.009, 18.425], [1.818, 3.956, 18.591], [1.002, 7.479, 22.077], [6.254, 7.481, 22.079], [1.261, 5.789, 17.969], [4.781, 3.979, 23.464], [5.928, 5.729, 23.892], [5.056, 7.535, 17.995], [6.276, 9.129, 18.359], [9.658, 9.932, 15.535], [7.368, 2.231, 22.369], [3.486, 2.228, 23.833], [3.488, 5.731, 23.834], [0.681, 5.728, 23.889], [10.033, 7.479, 23.469], [8.212, 8.349, 13.881], [8.911, 7.401, 19.735], [3.53, 7.475, 21.878], [4.772, 2.243, 20.05], [7.807, 0.641, 18.142], [8.778, 3.978, 21.887], [7.368, 5.73, 22.371], [5.927, 9.232, 23.891], [3.832, 0.426, 19.79], [7.572, 9.258, 20.099], [4.051, 2.178, 14.212], [4.725, 5.548, 19.401], [7.857, 7.659, 18.045], [7.184, 9.446, 16.374], [6.303, 2.369, 18.47], [0.668, 1.24, 13.094], [6.229, 2.719, 14.107], [2.884, 1.18, 12.774], [0.243, 9.464, 13.558], [10.455, 0.359, 18.272], [5.587, 5.904, 12.484], [3.051, 5.683, 16.878], [2.524, 0.402, 18.113], [7.852, 4.892, 16.284], [3.98, 1.29, 16.338], [6.759, 9.691, 13.062], [4.716, 5.563, 17.441], [2.338, 9.836, 14.024], [9.515, 2.251, 16.308], [1.611, 3.415, 12.16], [10.451, 7.831, 17.507]]}, "structure_after_r2SCAN": {"cell_angstrom": [10.5, 10.5, 29.0], "elements": "O O O Si O O Si O O Si Si Si O O Si Si O Si O Si O Si Si Si O O Si O Si O O O Si Si O O Si O O Si O O Si O O O O O O O O O O Si O Si Si O O Si O O O O O O O O Si O O O O Hf Hf O O O O O O O O Hf Hf O O Hf O O O Hf O O O O Hf Hf O O O O Hf O Hf O O O Hf O Hf Hf O O O O O Hf Hf Hf O O O Hf Hf O O Hf O Hf O O O Hf O Hf O O O O Hf O Hf O O O O O Sm O Sm Sm Sm O O O O Ti Sm Sm Ti O O O O", "tags": "011011110011110001000010000011011101011110111101000011001110011110001010212112212221211212111111112222111222212212111221122122111222221121122211111111111111111111111", "positions_angstrom": [[9.99, 1.163, 5.305], [4.895, 10.209, 9.988], [6.184, 1.823, 15.89], [6.334, 0.602, 7.095], [10.473, 8.562, 9.237], [10.618, 7.141, 13.357], [9.103, 6.78, 13.625], [1.254, 9.574, 11.445], [8.33, 4.993, 7.798], [7.31, 4.896, 9.062], [10.233, 1.244, 8.89], [4.219, 8.75, 9.701], [7.121, 9.442, 11.149], [9.214, 2.86, 11.948], [10.016, 8.405, 7.686], [2.273, 7.023, 6.915], [2.165, 5.665, 6.017], [6.971, 5.394, 11.791], [5.89, 4.426, 8.381], [10.462, 2.546, 6.094], [2.137, 4.033, 8.087], [7.879, 7.685, 5.872], [2.151, 4.767, 11.492], [8.198, 4.75, 6.181], [9.816, 9.944, 7.185], [5.176, 10.099, 6.543], [4.969, 8.501, 6.765], [7.59, 0.715, 6.077], [7.988, 2.608, 10.882], [7.08, 5.95, 10.236], [8.616, 7.689, 7.31], [6.763, 1.497, 10.805], [0.073, 2.777, 12.801], [1.229, 9.42, 9.886], [2.608, 6.528, 8.44], [6.885, 3.765, 11.795], [9.007, 10.452, 5.86], [9.117, 1.379, 9.937], [3.326, 4.464, 10.334], [6.537, -0.009, 10.12], [4.58, 9.805, 15.142], [3.49, 7.952, 6.321], [4.179, 6.787, 12.299], [7.609, 3.914, 14.666], [8.073, 3.593, 9.629], [2.906, 5.773, 12.482], [8.546, 9.016, 5.108], [8.749, 6.341, 15.197], [6.987, 0.029, 8.46], [0.841, 7.789, 6.964], [8.214, 6.169, 5.338], [1.482, 3.083, 5.734], [4.071, 7.735, 13.602], [3.686, 9.301, 13.931], [6.249, 7.796, 6.027], [5.566, 3.624, 6.982], [2.329, 5.15, 9.217], [6.049, 5.587, 16.04], [1.048, 0.452, 9.236], [2.477, 4.132, 6.502], [10.492, 2.224, 7.677], [1.462, 2.43, 16.176], [4.212, 7.625, 10.891], [2.67, 9.02, 9.281], [8.286, 5.889, 12.559], [5.664, 2.043, 7.295], [4.088, 3.887, 6.354], [4.992, 8.235, 8.354], [0.137, 3.295, 15.726], [6.736, 4.058, 5.934], [1.154, 5.422, 10.341], [9.41, 3.754, 5.751], [3.393, 0.5, 21.644], [8.846, 0.536, 19.536], [1.98, 5.757, 22.129], [-0.002, 4.691, 16.539], [2.231, 9.343, 20.026], [8.601, 2.258, 23.609], [8.603, 9.254, 23.61], [2.179, 7.662, 18.141], [0.865, 0.507, 21.844], [6.116, 4.008, 21.844], [0.544, 9.258, 23.656], [3.432, 3.935, 19.504], [9.897, 0.506, 23.236], [7.78, 4.082, 17.761], [9.991, 9.107, 19.806], [1.982, 9.257, 22.13], [0.063, 3.662, 14.129], [8.602, 5.758, 23.611], [2.153, 2.039, 19.955], [8.746, 4.148, 19.555], [7.556, 2.266, 20.016], [4.391, 3.683, 17.58], [10.002, 5.735, 19.188], [4.972, 0.393, 17.888], [3.644, 7.461, 19.506], [8.07, 0.793, 15.865], [8.645, 7.501, 21.652], [3.351, 9.255, 23.602], [8.645, 0.502, 21.653], [0.543, 2.258, 23.657], [8.728, 8.198, 16.153], [4.786, 9.195, 19.759], [0.952, 9.254, 18.444], [6.117, 0.509, 21.844], [3.392, 4.004, 21.646], [0.864, 4.007, 21.841], [4.645, 7.507, 23.231], [2.232, 5.83, 19.964], [7.233, 9.258, 22.137], [1.98, 2.258, 22.129], [4.329, 10.038, 12.61], [5.791, 2.257, 23.657], [7.586, 5.807, 20.057], [7.569, 0.791, 13.836], [9.945, 2.494, 19.378], [4.644, 0.506, 23.23], [9.897, 4.006, 23.235], [1.039, 2.045, 18.238], [1.75, 3.957, 18.379], [0.866, 7.506, 21.843], [6.118, 7.508, 21.846], [1.184, 5.834, 17.876], [4.645, 4.007, 23.23], [5.792, 5.757, 23.658], [4.919, 7.588, 17.786], [6.14, 9.175, 18.177], [9.64, 9.888, 15.532], [7.232, 2.258, 22.136], [3.35, 2.255, 23.6], [3.352, 5.758, 23.601], [0.545, 5.756, 23.656], [9.897, 7.506, 23.235], [8.415, 8.272, 13.753], [8.8, 7.428, 19.516], [3.394, 7.503, 21.644], [4.63, 2.26, 19.81], [7.656, 0.5, 17.9], [8.642, 4.005, 21.653], [7.232, 5.758, 22.138], [5.791, 9.259, 23.657], [3.686, 0.452, 19.564], [7.442, 9.288, 19.897], [3.906, 2.103, 13.866], [4.604, 5.603, 19.205], [7.699, 7.721, 17.838], [7.084, 9.375, 15.95], [6.186, 2.393, 18.196], [0.514, 1.258, 12.999], [6.138, 2.547, 13.758], [2.713, 1.075, 12.366], [0.03, 9.471, 13.432], [10.302, 0.404, 18.099], [5.597, 5.992, 12.425], [2.95, 5.754, 16.706], [2.36, 0.412, 17.888], [7.708, 4.907, 16.057], [3.762, 1.272, 16.047], [6.519, 9.419, 13.455], [4.616, 5.641, 17.241], [2.186, 9.861, 14.067], [9.392, 2.298, 16.07], [1.46, 3.391, 12.005], [10.27, 7.776, 17.456]]}, "notes_on_the_results": {"known_limit": "Where our DFT code holds a lanthanide's 4f shell in the core, it uses pslibrary's PAW files with an added f projector. That projector was set by agreement with VASP, so a repeat in VASP isn't wholly independent. "}, "run_times": ["melt and quench of 2 cells with the learned potential PET-MAD, 64 runs (165 atoms): 2,816 to 5,030 s each on 4 vCPUs (AMD EPYC, Intel Xeon).", "r²SCAN relaxation in our DFT code, 128 runs (165 atoms): 167 to 1,316 s each on 16 vCPUs (AMD EPYC, Intel Xeon).", "HSE06 single point in our DFT code, 4 runs (165 atoms): 504 to 948 s each on 16 vCPUs (AMD EPYC, Intel Xeon)."]}